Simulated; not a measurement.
{"formula": "TaNi3", "space_group": "P2_1/m", "property": "the formation energy and the cohesive energy", "method": {"name": "the RPA on formation and cohesion, starting from the crystal as relaxed in r²SCAN", "program": "VASP 6.6.1", "as_run": ["VASP calculated the energy by the RPA, with exact exchange, on r²SCAN's orbitals, for the structure that r²SCAN relaxed, and moved no atom."], "by_quantity": ["formation energy, cohesive energy: RPA"], "in_general": "Exact exchange plus correlation in the random-phase approximation (RPA), on r²SCAN's orbitals, for the relaxed crystal, its elements and most free atoms, without vibrations. It takes metals and magnets. In our tests it missed 41 measured formation enthalpies by 0.05 eV per atom on average, and r²SCAN by 0.07. Twelve light insulators' cohesive energies were 0.1 to 0.4 eV per atom below the measurements in Goldzak et al. (2022). VASP gives the exchange and correlation energies. In a second check, our DFT code repeats them for the crystal and most elements, but no free atom. Our own scripts combine and extrapolate runs with several cutoffs, k-meshes, boxes and frozen cores.", "caveats": ["The error is judged from the changes with the k-mesh and from tests against a second program. The cohesive energy's error also has an allowance for the free atoms, which is largest, and partly a guess, for an open d shell. Both errors leave out the RPA's own error.", "The RPA's orbitals, r²SCAN's and not PBEsol's, were chosen here partly because they matched measured energies and volumes slightly better, in tests that may have included this crystal."]}, "notes": ["VASP calculated the energy by the RPA, with exact exchange, on r²SCAN's orbitals, for the structure that r²SCAN relaxed, and moved no atom.", "The error is judged from the changes with the k-mesh and from tests against a second program. The cohesive energy's error also has an allowance for the free atoms, which is largest, and partly a guess, for an open d shell. Both errors leave out the RPA's own error. The calculations went as far as 30 k-points for TaNi₃, with reduced cutoffs on the finest mesh."], "values": {"formation_energy_by_the_RPA_in_eV_per_atom": -0.32, "cohesive_energy_by_the_RPA_in_eV_per_atom": 5.53}, "structure": {"cell": {"a": 4.5, "b": 5.073, "c": 8.562, "beta": 100.86}, "sites": [["Ta", "2e", 0.1122, 0.25, 0.3782], ["Ta", "2e", 0.2896, 0.25, 0.8725], ["Ni", "2e", 0.7013, 0.25, 0.1266], ["Ni", "2e", 0.8661, 0.25, 0.6238], ["Ni", "4f", 0.2053, 0.0013, 0.1233], ["Ni", "4f", 0.3864, 0.5026, 0.6268]], "relaxed_in": "r²SCAN", "starting_structure": "a calculated one from the Materials Project"}, "notes_on_the_results": {"notes": ["Formation energy by the RPA: −0.32 ± 0.05 eV per atom, from bcc Ta (space group Im-3m) and ferromagnetic fcc Ni (space group Fm-3m), whose energies were found beforehand. r²SCAN makes the moments of metallic Ni too large, so the magnetic part of its energy is the RPA's on PBEsol's orbitals, which in VASP changes the metal's energy by only 0.001 eV for each Ni atom. Solid Ta and Ni are as r²SCAN+rVV10 relaxed them.", "r²SCAN itself gives a formation energy of −0.340 eV per atom.", "Cohesive energy by the RPA: 5.53 ± 0.46 eV per atom, from free atoms, without zero-point motion. For comparison, it gives 8.1 ± 0.3 for bcc Ta and 4.3 ± 0.6 for ferromagnetic fcc Ni, in eV per atom.", "r²SCAN itself gives a cohesive energy of 5.82 eV per atom. On the same structure as the RPA, exact exchange alone gives −2.4 eV per atom, so that without correlation the crystal wouldn't be bound. All of these leave out spin–orbit coupling, which lowers a free atom of Ta, whose shell is open. That alone would make a measured cohesive energy lower, by up to about 0.18 eV per atom."], "on_the_method": {"uncertainty_of_the_calculation": {"formation energy": "0.05 eV per atom", "cohesive energy": "0.46 eV per atom"}}}, "run_times": {"this_calculation": ["Choice of k-meshes: 2 s on 4 vCPUs (AMD EPYC).", "VASP, r²SCAN ground state (16 atoms, 1,296 k-points): 1.9 h on 16 vCPUs (AMD EPYC).", "VASP, RPA@r²SCAN total energy with its ground state (16 atoms, 4 k-points, 460 eV cutoff, all bands, 307 eV response cutoff): 1.9 h on 32 vCPUs (AMD EPYC).", "VASP, RPA@r²SCAN total energy at reduced cutoffs with its ground state (16 atoms, 4 k-points, 380 eV cutoff, bands to 220 eV, 150 eV response cutoff): 8.7 min on 16 vCPUs (AMD EPYC).", "VASP, RPA@r²SCAN total energy at reduced cutoffs with its ground state, 2 runs (16 atoms, 380 eV cutoff, bands to 220 eV, 150 eV response cutoff): 63 min (18 k-points) and 2.1 h (30 k-points) on 32 vCPUs.", "Together these used 195 vCPU-hours."]}}